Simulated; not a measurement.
{"formula": "BaHf(BO3)2", "space_group": "R-3c", "property": "point defect", "of": {"defect": "interstitial H"}, "method": {"name": "HSE06 supercell at one k-point, with the atoms held where r²SCAN left them after a search in PBEsol, and corrected for its size", "program": "VASP 6.6.1, with our DFT code for the band gap and the permittivities, and pydefect 0.10.1 for the correction", "known_error": "Hydrogen's levels were 0.09 eV from measured ones on average in eight semiconductors, though in wide gaps it came out deep where a shallow state is also seen."}, "notes": ["Charges from +1 to −1 were calculated, in a supercell of 80 atoms whose images lie 10.3 Å apart. There, at one mean-value k-point, away from Γ, VASP relaxed eleven defect structures with PBEsol, and then, with r²SCAN, the best at each charge that the defect held. A relaxation stops, often at its first step in the second functional, once it is predicted to gain under 4 meV more in the first or 8 meV in the second, and that gain is counted. One that runs out of steps may have up to 50 meV left. The size correction (after Kumagai and Oba) uses a static permittivity of 11.3 to 12.9 by axis.", "Only its likeliest places were calculated, so a lower one may have been missed. Only the nearest neighbours are listed, so longer bonds may be left out.", "The remaining notes are on the crystal's structure and ground state.", "The gap in r²SCAN is typically 20 to 30% too narrow, by our tests."], "caution": "Some of these results are doubtful; see the notes after them.", "values": {"host_band_gap_eV": 6.59, "stable_charges": [1, -1], "transition_levels": [{"charges": "+1/-1", "above_valence_band_eV": 3.61, "below_conduction_band_eV": 2.98}]}, "structure": {"cell": {"a": 5.155, "c": 33.952}, "sites": [["Ba", "6a", 0, 0, 0.25], ["Hf", "6b", 0, 0, 0], ["B", "12c", 0, 0, 0.1312], ["O", "36f", 0.0334, 0.4593, 0.2971]], "relaxed_in": "r²SCAN", "starting_structure": "a measured one from the Crystallography Open Database"}, "ground_state": {"method": "r²SCAN", "program": "our DFT code", "energy_above_hull_meV_per_atom": 0, "magnetic_order": "none"}, "notes_on_the_results": {"notes": ["VASP then ran HSE06 on three of the defect's structures and on the perfect cell, with the atoms held. Those are the states that were stable in r²SCAN or might become so, and the hybrid hasn't tested any other charge. The valence-band top is the perfect cell's highest level, moved by r²SCAN's step from its k-point to the true top, and the gap of 6.6 eV is HSE06's by our DFT code. These values leave out spin–orbit coupling, which narrows the ground state's gap by 0.02 eV.", "As the Fermi level rises through the gap, the defect's charge goes from +1 to −1. (+1/−1) lies 3.61 eV above the valence-band top and 2.98 eV below the conduction-band bottom. It takes more than one electron at once (negative U), and there the charge 0 lies 1.65 eV higher.", "Counting from the valence-band top, the study from r²SCAN's energies, in the same gap, has (+1/−1) at 3.50 eV.", "At a charge of +1, it has 1 O at 1.05 Å. At a charge of −1, it has 1 B at 1.24 Å.", "HSE06 often makes so wide a gap too narrow, by a few tenths of an eV or, in the widest, by over 2 eV, so levels may lie further from one edge or both than is given, and one just inside the true gap may be missed.", "The remaining notes are on the crystal's structure and ground state.", "The crystal's relaxation began in space group R3c with 20 atoms in the primitive cell, and ended within 0.03 Å of the higher symmetry of space group R-3c."]}, "run_times": {"this_property": ["Our DFT code, r²SCAN single point, 2 runs (20 atoms): 16 s (49 k-points) and 29 s (196 k-points) on 4 vCPUs (Intel Xeon).", "Our DFT code, HSE06 single point with band energies (20 atoms, 25 k-points, bands at 1 k-point): 49 s on 16 vCPUs (AMD EPYC).", "Our DFT code, r²SCAN single point with band energies (20 atoms, 100 k-points, bands at 4 k-points): 16 s on 4 vCPUs (AMD EPYC).", "Our DFT code, r²SCAN DFPT Γ-point phonons, permittivity and Born charges with their ground state (20 atoms, 49 k-points, further k-points of its own for the field's response): 3.3 min on 4 vCPUs (Intel Xeon 6975P-C).", "pydefect, finite-size charge corrections, 13 runs: 2 to 3 s each on 4 vCPUs (AMD EPYC), summing to 27 s.", "Its runs, timed or not, include those on the perfect crystal, and the semilocal search for the defect's structures."]}}